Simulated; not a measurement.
{"formula": "Al2O3", "space_group": "R-3c", "property": "quasiparticle band gap", "method": {"name": "G₀W₀ from r²SCAN, without phonons or spin–orbit coupling", "program": "dft", "known_error": "In our tests on 11 crystals to which it gave over 7 eV, G₀W₀ from r²SCAN missed the measured band gap by 0.45 eV on average and by up to 0.9, and was too wide in all five oxides and too narrow in three of four fluorides."}, "notes": ["Excitons absorb light below this gap: by some tens of meV in a covalent semiconductor, by up to several tenths of an eV in an oxide, and by 1 to 4 eV where molecular ions or separate groups, such as NO₂⁻ or VO₄³⁻, hold them.", "The DFT code gives the quasiparticle levels, and our own scripts extrapolate them in plane waves and k-points and interpolate them onto a denser mesh of k-points."], "caution": "Some of these results are doubtful; see the notes after them.", "structure": {"cell": {"a": 4.759, "c": 12.995}, "sites": [["Al", "12c", 0, 0, 0.1481], ["O", "18e", 0.3064, 0, 0.25]], "relaxed_in": "r²SCAN", "starting_structure": "a measured one from the Crystallography Open Database"}, "values": {"band_gap_eV": 9.64, "gap_type": "direct, or nearly so", "valence_top_at": "Γ", "conduction_bottom_at": "Γ", "least_direct_gap_eV": 9.64, "numerical_error_eV": 0.06, "quasiparticle_weight_at_valence_top": 0.82, "quasiparticle_weight_at_conduction_bottom": 0.86, "gap_between_the_same_states_in_r²SCAN_eV": 7.14, "gap_between_the_same_states_with_bare_exchange_eV": 17.2}, "measured": ["The measured band gap is 8.81 ± 0.15 eV, at an unstated temperature, by x-ray photoelectron energy loss, on a homoepitaxial film, taken here to be of the form with space group R-3c (Bhuiyan et al., 2021).", "Another published value of the band gap is 9.57 eV, at an unstated temperature, by vacuum ultraviolet spectroscopy, taken here to be of the form with space group R-3c (quoted by Urquiza et al., arXiv:2301.04199, 2023).", "A measured gap includes the effects of vibrations and of spin–orbit coupling, which usually narrow it, and an optical one is lower again by the exciton's binding. Where the gap is indirect, a value that isn't said to be direct or indirect may be the lowest direct gap.", "Measured: band gap 8.8 eV (α, 300 K).", "Measured: band gap 8.8 eV (α, direct).", "Measured: band gap 9.0 eV."], "ground_state": {"method": "r²SCAN", "program": "dft", "energy_above_hull_meV_per_atom": 0, "band_gap_eV": 7.14, "magnetic_order": "none"}, "notes_on_the_results": {"notes": ["Other k-points, in another valley or along a flat band, lie so near an edge in energy that whether the gap is direct is too close to tell.", "On 64 k-points, with the screening and the empty bands cut off at 100 eV, G₀W₀'s gap is an unconverged 9.21 eV. Extrapolating the mesh, from 27 and 64 points, changes that by −0.02 eV. Extrapolating the basis, by runs with harder PAW files and cutoffs of up to 400 eV on a coarser mesh, and by a remainder that is fitted to higher cutoffs in small cells, changes it by +0.45 eV. The numerical error is about ±0.06 eV, mostly from the basis."]}, "run_times": {"this_property": ["G₀W₀@r²SCAN quasiparticle energies with their ground state, 5 runs (10 atoms): from 16 s (2×2×2 k-mesh, 217 bands, 100 eV screening cutoff) to 5.2 min (2×2×2 k-mesh, 849 bands, 260 eV screening cutoff) on 4 vCPUs (Intel Xeon), summing to 11 min.", "G₀W₀@r²SCAN quasiparticle energies with their ground state (10 atoms, 2×2×2 k-mesh, 1,583 bands, 400 eV screening cutoff): 7.6 min on 16 vCPUs (Intel Xeon).", "r²SCAN single point with band energies (10 atoms, 100 k-points, bands at 14 k-points): 3 s on 4 vCPUs (Intel Xeon).", "Together these used 2.7 vCPU-hours."]}}